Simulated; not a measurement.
{"formula": "ZnGa2VO6", "space_group": "C2/c", "property": "relaxed structure and formation energy", "method": {"name": "r²SCAN+U (U = 1 eV on V)", "program": "dft", "known_error": "On oxides and halides with a U in our tests, it missed measured formation enthalpies by 0.03 eV per atom and volumes by 1% on average. Its competing phases and elements may have used any of our builds. Put on one zero, their energies agreed within 0.13 meV per atom in nine of ten, but about one magnetic run in fifty ended in another state."}, "notes": ["A learned potential took the relaxation's first steps, and DFT finished it. No distortion of lower symmetry was looked for, except any that an order of spins or orbitals brings, so the crystal may be unstable against one.", "The hull is built from a list of measured and predicted phases of these elements, in the same method. Most of those were relaxed by a learned potential and then loosely by DFT, which in a few left the potential's cell as it was.", "The energies of the metals with a U, and of O₂, F₂ and Cl₂, each have a shift that is fitted to measured formation enthalpies.", "A label such as O1 counts that element's sites, in the structure's order.", "The formation energy is relative to hcp Zn, α-Ga, V's fitted energy and O₂'s fitted energy.", "Our list of phases has no other structure of this formula, so none was compared.", "In our tests on six oxides and oxyhalides of Ti or V with one d electron, the gap in r²SCAN with a U was 0.1 to 0.7 eV too narrow in three, but about 0.8 too wide in the three whose measured gaps are only 0.1 to 0.2 eV.", "r²SCAN+U can choose the wrong magnetic order, or give one to a crystal that really has none.", "A U can give moments to a compound with one d electron that really has none, as it does the metal SrVO₃, and VO₂, whose ions really pair."], "caution": "Some of these results are doubtful; see the notes after them.", "structure": {"cell": {"a": 10.35, "b": 8.147, "c": 5.802, "beta": 111.09}, "sites": [["Zn", "4e", 0, 0.2039, 0.25], ["Ga", "8f", 0.2201, 0.089, 0.7616], ["V", "4e", 0, 0.5957, 0.25], ["O", "8f", 0.0889, 0.3925, 0.1352], ["O", "8f", 0.1434, 0.0452, 0.4294], ["O", "8f", 0.1455, 0.2975, 0.7471]], "relaxed_in": "r²SCAN+U (U = 1 eV on V)", "before_relaxation": {"source": "a calculated one from the Alexandria database", "space_group": "C2/c", "cell": {"a": 10.51, "b": 8.3, "c": 5.876, "beta": 111.06}, "sites": [["Zn", "4e", 0, 0.2048, 0.25], ["Ga", "8f", 0.2194, 0.0886, 0.7596], ["V", "4e", 0, 0.5955, 0.25], ["O", "8f", 0.0896, 0.3944, 0.1361], ["O", "8f", 0.144, 0.0462, 0.4272], ["O", "8f", 0.1447, 0.2946, 0.7456]]}}, "values": {"formation_energy_eV_per_atom": -2.119, "energy_above_hull_meV_per_atom": 88, "band_gap_eV": 1.38, "gap_is_direct": true, "least_direct_gap_eV": 1.38, "density_g_per_cm3": 5.12, "volume_Å3_per_atom": 11.41, "magnetic_order": "ferromagnetic", "kind_of_order_is_decided_in_this_method": true, "net_moment_μB_per_formula_unit": 1.0, "dimensions_of_bonding": 3, "is_polar": false, "nearest_neighbours_Å": {"V–O": 1.74, "Ga–O": 1.82, "Zn–O": 1.96}, "neighbours": {"Zn": "4 O (2 at 1.96 and 2 at 2.02 Å) [ZnO₄, with angles of 81, 98, 109 and 132°]", "Ga": "4 O at 1.82 to 1.86 Å [GaO₄ tetrahedron, angles 97 to 120°]", "V": "6 O (2 at 1.74, 2 at 2.09 and 2 at 2.12 Å, the nearest two 120° apart)", "O1": "1 Ga at 1.85 Å, 1 Zn at 2.02 Å and 2 V at 2.09 and 2.12 Å", "O2": "2 Ga at 1.82 and 1.84 Å and 1 Zn at 1.96 Å", "O3": "1 V at 1.74 Å and 1 Ga at 1.86 Å (V–O–Ga 143°)"}, "shortest_distances_of_other_pairs_Å": {"Zn–Ga": 3.16, "Zn–V": 3.19, "Ga–Ga": 3.24, "Ga–V": 3.24, "V–V": 3.29}, "lowest_mixture_of_other_formulas": [{"formula": "ZnGa2O4", "space_group": "Fd-3m", "share_of_atoms": 0.7, "formation_energy_eV_per_atom": -2.097, "structure_is_from": "the Materials Project"}, {"formula": "VO2", "space_group": "P2_1/c", "share_of_atoms": 0.3, "formation_energy_eV_per_atom": -2.465, "structure_is_from": "our own calculations"}], "energy_above_that_mixture_meV_per_atom": 88}, "notes_on_the_results": {"notes": ["Through its 4 O, Zn shares an edge with 1 V, and corners with 6 Ga and 2 V. Through its 4 O, Ga shares corners with 3 Zn, 2 Ga (Ga–O–Ga 125°) and 3 V. Through its 6 O, V shares edges with 1 Zn and 2 V, and corners with 2 Zn and 6 Ga.", "Occupations of the d shells' natural orbitals, out of 1 for each spin, with U = 1 eV on V: V, majority 0.99, 0.35, 0.31, 0.24, 0.21 and minority 0.30, 0.27, 0.21, 0.18, 0.10.", "The electrons with a U may settle in several states, and this is the lowest that a search found in this cell.", "The band gap is direct, at a point near k = (0, 0.42, 0). Both edges of the gap belong to the majority spin. Here k is in the reciprocal axes of the conventional cell."]}, "run_times": {"relaxation_and_ground_state": ["The learned potential PET-OMat, first guess at the structure, which DFT may not use (20 atoms): 10 s on 4 vCPUs (AMD EPYC).", "r²SCAN+U single point, 9 runs (20 atoms): from 10 s (36 k-points, light settings) to 22 s (36 k-points, spin-polarised, light settings) on 4 vCPUs (AMD EPYC), summing to 2.5 min.", "r²SCAN+U single point, 15 runs (spin-polarised): from 8 s (20 atoms, 64 k-points, light settings) to 95 s (80 atoms, 60 k-points) on 16 vCPUs (AMD EPYC), summing to 5.6 min.", "r²SCAN+U search for the lowest filling of the orbitals, 2 runs (20 atoms, 12 k-points, spin-polarised, light settings): 14 to 26 s each on 4 vCPUs (AMD EPYC).", "r²SCAN+U relaxation (20 atoms, 36 k-points, spin-polarised, 7 steps): 16 s on 16 vCPUs (AMD EPYC).", "r²SCAN+U single point with band energies, 3 runs (20 atoms, 240 k-points, spin-polarised): from 23 s (bands at 31 k-points) to 32 s (bands at 98 k-points) on 16 vCPUs (AMD EPYC), summing to 79 s.", "Together these used 2.1 vCPU-hours."]}}